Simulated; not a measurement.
{"formula": "HfO2", "crystal": "monoclinic HfO2", "space_group": "P2_1/c", "property": "how much a point defect lowers the lattice thermal conductivity", "of": {"defect": "a vacancy on O's site", "site": "4e (0.4295, 0.1655, 0.6568)", "charge": 2, "unpaired_electrons": 0, "masses_amu": {"O": 16.0}, "1e20_per_cm3_as_percent_of_the_atoms": 0.11}, "series": ["Defects on O's site in monoclinic HfO2, at a charge of +2, as scatterers of heat", "A vacancy on O's site in monoclinic HfO2, at 4e (0.4295, 0.1655, 0.6568), at each charge, as a scatterer of heat", "A vacancy on O's site in different crystals, at a charge of +2, as a scatterer of heat"], "method": {"programs": "VASP 6.6.1 for the forces, phono3py 4.13 for three-phonon scattering and the Boltzmann equation, FourPhonon 1.3 for four-phonon scattering, and our own scripts for the sum over the three lowest branches, isotope scattering (by Tamura's formula), relaxations, force constants and T-matrix", "steps": ["The defect was relaxed in r²SCAN from only 3 starting structures, which ended within 0.01 eV of each other, and the lowest was kept, so a lower structure may have been missed. Its charge and spin were chosen to give a closed shell, and we haven't checked that this charge is the stable one at any Fermi level.", "It was relaxed in r²SCAN in supercells of 72 and 144 sites, and from r²SCAN's structure in HSE06 and in PBEsol in 72, each at that method's own lattice constants, in a uniform background charge. Its distances and stretching constants are given for the large supercell in r²SCAN, and for the small one in the other two.", "In each of those, force constants were calculated for the first neighbours of the vacant site, and for any far-moved or spin-bearing atoms and their neighbours, by moves of ±0.02 Å, with symmetry used for equivalent atoms. In r²SCAN's small supercell that was done for the nearest 16 atoms, out to about the second neighbours, and every method takes the outer ones' part from there. HSE06 and PBEsol take the change from the small supercell to the large one from r²SCAN. Further out, to about 9 Å, the change in the force constants comes from the defect's strain and the pure crystal's third-order constants.", "Each phonon's rate of scattering is the T-matrix's, which holds to all orders for one defect in an endless crystal (after Mingo and others, 2010). It's averaged over the defect's orientations, multiplied by the concentration, and added to the phonon's other rates. A rate that is given for a frequency is a weighted mean over the phonons within about 12% of it, each scaled to it as the fourth power (or within about 20% and as the square, for the pure crystal's). So near a sharp resonance it can be far from the rate at that very frequency. Mass and bonds interfere, so their separate parts don't add up to the whole. A resonance here is a frequency at which one scattering channel's phase shift rises through an odd multiple of π/2, where that channel scatters as strongly as it can. It may be sharp or very broad, and is counted only if the shift goes on by at least 0.1π before it falls back. The shifts are found with the crystal's spectrum smoothed over about 0.2% of its highest frequency, so a resonance that needs a sharper feature of that spectrum, such as a flat band's edge, isn't counted. In 200 tests on coarser grids of frequencies and wavevectors, 96% gave the same result within 3%. In the others the lowest resonance moved by up to 60%, or was found on only one grid.", "The pure crystal was relaxed in each method, at 0 K and with no thermal expansion. HSE06's was relaxed in r²SCAN with the hybrid's change in the forces and stress added, as found in a supercell of 72 atoms.", "Its harmonic force constants come from moving each atom by ±0.02 Å, in r²SCAN in a supercell of 144 atoms. HSE06's and PBEsol's are those, plus the method's own difference from r²SCAN in 72 atoms. Each supercell has one k-point, away from Γ, and a cutoff of 420 eV. The dipoles' long-range part has VASP's Born charges in PBEsol, and the electronic permittivity in r²SCAN from our DFT code. It's multiplied by 1.03 in HSE06 and 0.92 in PBEsol, as fitted to their distant force constants.", "Its third- and fourth-order constants were fitted to the forces in small, randomly shaken supercells, in r²SCAN and in PBEsol. HSE06 has no fit of its own. It takes r²SCAN's, with the third order multiplied by 1.02, the ratio of the two methods' cubic forces in one shaken supercell.", "The conductivity is the lattice's alone, with three-phonon, four-phonon and natural isotope scattering, and is a mean over directions unless one is named. Relaxation times were summed over a mesh of 2,197 wavevectors, except in the three lowest branches, which our own script summed over 6,000 distinct ones that crowd towards Γ. There the three- and four-phonon rates are interpolated, with the three-phonon ones near Γ calculated on meshes two and four times as fine. For longer waves than were calculated, both are taken to fall as the square of the frequency. What the full solution of the Boltzmann equation adds to the relaxation times' result was taken from a mesh of 125 wavevectors, and the tunnelling between branches was added."], "known_error": "This method missed our pass mark against measurements at 300 K. For 11 impurities that give few free carriers, r²SCAN's added thermal resistivity is typically off by a factor of 1.6, either way, where the mark was 1.5. The worst three are off by 2.5 to 3, and the conductivity itself typically by 22%. Of 21 pairs of their samples that differ clearly, 15 are in the right order. A twelfth impurity gave no result. No oxide is in that check. It's much worse for dopants that give free carriers. For five in Si, 3C-SiC and GaN, the measured added resistivity is typically four times r²SCAN's, and can be far more, probably because the carriers' own scattering is left out. So these values aren't those of a crystal with that many free carriers. The change in the force constants is cut off beyond the nearest atoms, in every method alike. Against r²SCAN's own forces for a frozen sound wave, on ten dopants, that put the bonds' part of the scattering off by about 10% in the middle of the acoustic band, and by a typical factor of 1.5 (2.7 at worst) at the lowest frequencies tested, either way. Against published calculations of 12 defects, r²SCAN's added resistivity is within 40% for nine. For three shallow dopants it's about two to four times smaller than theirs, which we haven't explained."}, "results": {"r²SCAN": {"mean_conductivity_at_300_K_without_free_carriers_W_per_m_K": {"pure": 13.1, "1e17 per cm³": 13.1, "1e18 per cm³": 13.0, "1e19 per cm³": 12.8, "1e20 per cm³": 10.8, "1e21 per cm³": 5.96}, "defects_per_cm3_that_lower_it_by": {"a tenth": 4.8e+19, "half": 7.6e+20}, "with_1e20_defects_per_cm3": {"fall_at_300_K_percent": 18, "added_thermal_resistivity_at_300_K_m_K_per_kW": 16, "other_conductivities_W_per_m_K": {"along a, at 300 K": {"pure": 13.1, "with_defects": 10.8}, "along b, at 300 K": {"pure": 14.9, "with_defects": 12.1}, "across a and b, at 300 K": {"pure": 11.2, "with_defects": 9.39}, "at 200 K": {"pure": 21.7, "with_defects": 15.9}, "at 400 K": {"pure": 9.51, "with_defects": 8.3}, "at 600 K": {"pure": 6.32, "with_defects": 5.81}, "with boundaries that limit free paths to 20 nm, at 300 K": {"pure": 5.41, "with_defects": 4.65}, "with boundaries that limit free paths to 100 nm, at 300 K": {"pure": 8.42, "with_defects": 6.88}, "with boundaries that limit free paths to 1000 nm, at 300 K": {"pure": 11.4, "with_defects": 9.2}}, "below_which_half_of_the_heat_is_carried_by_relaxation_times_at_300_K": {"frequency_THz": {"pure": 2.3}, "free_path_nm": {"pure": 41}}, "mean_scattering_rates_of_phonons_at_300_K_per_ns": {"1.5 THz": {"by_the_defects": 4.1, "in_the_pure_crystal": 40}, "2 THz": {"by_the_defects": 16, "in_the_pure_crystal": 61}, "3 THz": {"by_the_defects": 60, "in_the_pure_crystal": 120}, "4 THz": {"by_the_defects": 74, "in_the_pure_crystal": 180}, "6 THz": {"by_the_defects": 100, "in_the_pure_crystal": 330}, "8 THz": {"by_the_defects": 130, "in_the_pure_crystal": 670}}}, "lowest_resonance": {"frequency_THz": 5.3}, "the_neighbours_of_the_empty_site": [{"to": "1 O", "distance_Å": 2.15}, {"to": "1 Hf", "distance_Å": 2.26}, {"to": "1 Hf", "distance_Å": 2.28}, {"to": "1 Hf", "distance_Å": 2.3}, {"to": "1 O", "distance_Å": 2.41}, {"to": "1 O", "distance_Å": 2.52}], "O's_neighbours_in_the_pure_crystal": [{"to": "1 Hf", "distance_Å": 2.03, "stretching_constant_eV_per_Å2": 7.6}, {"to": "1 Hf", "distance_Å": 2.04, "stretching_constant_eV_per_Å2": 6.7}, {"to": "1 Hf", "distance_Å": 2.13, "stretching_constant_eV_per_Å2": 3.9}, {"to": "1 O", "distance_Å": 2.52, "stretching_constant_eV_per_Å2": 4.9}, {"to": "1 O", "distance_Å": 2.56, "stretching_constant_eV_per_Å2": 4.6}]}, "HSE06": {"mean_conductivity_at_300_K_without_free_carriers_W_per_m_K": {"pure": 13.0, "1e17 per cm³": 13.0, "1e18 per cm³": 13.0, "1e19 per cm³": 12.7, "1e20 per cm³": 10.7, "1e21 per cm³": 5.94}, "defects_per_cm3_that_lower_it_by": {"a tenth": 4.7e+19, "half": 7.6e+20}, "with_1e20_defects_per_cm3": {"fall_at_300_K_percent": 18, "added_thermal_resistivity_at_300_K_m_K_per_kW": 17, "other_conductivities_W_per_m_K": {"along a, at 300 K": {"pure": 13.2, "with_defects": 10.8}, "along b, at 300 K": {"pure": 14.6, "with_defects": 11.8}, "across a and b, at 300 K": {"pure": 11.4, "with_defects": 9.48}, "at 200 K": {"pure": 21.7, "with_defects": 15.8}, "at 400 K": {"pure": 9.49, "with_defects": 8.26}, "at 600 K": {"pure": 6.31, "with_defects": 5.8}, "with boundaries that limit free paths to 20 nm, at 300 K": {"pure": 5.4, "with_defects": 4.63}, "with boundaries that limit free paths to 100 nm, at 300 K": {"pure": 8.4, "with_defects": 6.83}, "with boundaries that limit free paths to 1000 nm, at 300 K": {"pure": 11.3, "with_defects": 9.15}}, "below_which_half_of_the_heat_is_carried_by_relaxation_times_at_300_K": {"frequency_THz": {"pure": 2.3}, "free_path_nm": {"pure": 41}}, "mean_scattering_rates_of_phonons_at_300_K_per_ns": {"1.5 THz": {"by_the_defects": 4.0, "in_the_pure_crystal": 40}, "2 THz": {"by_the_defects": 16, "in_the_pure_crystal": 61}, "3 THz": {"by_the_defects": 64, "in_the_pure_crystal": 120}, "4 THz": {"by_the_defects": 75, "in_the_pure_crystal": 190}, "6 THz": {"by_the_defects": 100, "in_the_pure_crystal": 330}, "8 THz": {"by_the_defects": 130, "in_the_pure_crystal": 670}}}, "lowest_resonance": {"frequency_THz": 3.1}, "the_neighbours_of_the_empty_site": [{"to": "1 O", "distance_Å": 2.15}, {"to": "3 Hf", "distance_Å": 2.28}, {"to": "1 O", "distance_Å": 2.36}, {"to": "1 O", "distance_Å": 2.47}], "O's_neighbours_in_the_pure_crystal": [{"to": "1 Hf", "distance_Å": 2.03, "stretching_constant_eV_per_Å2": 7.2}, {"to": "1 Hf", "distance_Å": 2.04, "stretching_constant_eV_per_Å2": 6.5}, {"to": "1 Hf", "distance_Å": 2.12, "stretching_constant_eV_per_Å2": 4.1}, {"to": "1 O", "distance_Å": 2.52, "stretching_constant_eV_per_Å2": 5.0}, {"to": "1 O", "distance_Å": 2.55, "stretching_constant_eV_per_Å2": 5.0}]}, "PBEsol": {"mean_conductivity_at_300_K_without_free_carriers_W_per_m_K": {"pure": 13.2, "1e17 per cm³": 13.2, "1e18 per cm³": 13.2, "1e19 per cm³": 12.9, "1e20 per cm³": 10.9, "1e21 per cm³": 6.06}, "defects_per_cm3_that_lower_it_by": {"a tenth": 4.9e+19, "half": 7.7e+20}, "with_1e20_defects_per_cm3": {"fall_at_300_K_percent": 17, "added_thermal_resistivity_at_300_K_m_K_per_kW": 16, "other_conductivities_W_per_m_K": {"along a, at 300 K": {"pure": 13.0, "with_defects": 10.8}, "along b, at 300 K": {"pure": 15.4, "with_defects": 12.5}, "across a and b, at 300 K": {"pure": 11.3, "with_defects": 9.42}, "at 200 K": {"pure": 22.2, "with_defects": 16.3}, "at 400 K": {"pure": 9.56, "with_defects": 8.35}, "at 600 K": {"pure": 6.33, "with_defects": 5.83}, "with boundaries that limit free paths to 20 nm, at 300 K": {"pure": 5.37, "with_defects": 4.61}, "with boundaries that limit free paths to 100 nm, at 300 K": {"pure": 8.44, "with_defects": 6.89}, "with boundaries that limit free paths to 1000 nm, at 300 K": {"pure": 11.4, "with_defects": 9.26}}, "below_which_half_of_the_heat_is_carried_by_relaxation_times_at_300_K": {"frequency_THz": {"pure": 2.3}, "free_path_nm": {"pure": 42}}, "mean_scattering_rates_of_phonons_at_300_K_per_ns": {"1.5 THz": {"by_the_defects": 4.1, "in_the_pure_crystal": 40}, "2 THz": {"by_the_defects": 16, "in_the_pure_crystal": 60}, "3 THz": {"by_the_defects": 58, "in_the_pure_crystal": 120}, "4 THz": {"by_the_defects": 73, "in_the_pure_crystal": 180}, "6 THz": {"by_the_defects": 98, "in_the_pure_crystal": 320}, "8 THz": {"by_the_defects": 120, "in_the_pure_crystal": 670}}}, "lowest_resonance": {"frequency_THz": 5.2}, "the_neighbours_of_the_empty_site": [{"to": "1 O", "distance_Å": 2.16}, {"to": "2 Hf", "distance_Å": 2.27}, {"to": "1 Hf", "distance_Å": 2.29}, {"to": "1 O", "distance_Å": 2.38}, {"to": "1 O", "distance_Å": 2.48}], "O's_neighbours_in_the_pure_crystal": [{"to": "1 Hf", "distance_Å": 2.03, "stretching_constant_eV_per_Å2": 7.2}, {"to": "1 Hf", "distance_Å": 2.04, "stretching_constant_eV_per_Å2": 6.7}, {"to": "1 Hf", "distance_Å": 2.12, "stretching_constant_eV_per_Å2": 4.1}, {"to": "1 O", "distance_Å": 2.52, "stretching_constant_eV_per_Å2": 4.6}, {"to": "1 O", "distance_Å": 2.56, "stretching_constant_eV_per_Å2": 4.5}]}}, "agreement": "At 300 K, 1e20 of these defects per cm³ lower the mean conductivity by 18% in r²SCAN, 18% in HSE06 and 17% in PBEsol. So the methods agree closely on the added resistivity, whose largest value is 1.04 times the smallest. The lowest resonance is at 5.3 THz in r²SCAN, 3.1 THz in HSE06 and 5.2 THz in PBEsol.", "structure": {"host": {"cell_in_Å": {"r²SCAN": {"a": 5.09, "b": 5.158, "c": 5.266, "β": 99.473}, "HSE06": {"a": 5.091, "b": 5.147, "c": 5.263, "β": 99.523}, "PBEsol": {"a": 5.075, "b": 5.156, "c": 5.243, "β": 99.625}}, "sites_in_r²SCAN": [["Hf", "4e", 0.2237, 0.0417, 0.2922], ["O", "4e", 0.0523, 0.7422, 0.5209], ["O", "4e", 0.4295, 0.1655, 0.6568]], "starting_structure": "a measured one from the Crystallography Open Database"}, "nearby_atoms_in_r²SCAN_in_Å_from_the_empty_site_with_x_along_a_and_y_in_the_plane_of_a_and_b": [["O", -1.95, 0.44, -0.79], ["Hf", -1.29, 1.68, 0.8], ["Hf", 1.94, -1.16, 0.31], ["Hf", -0.77, -0.74, -2.04], ["O", 0.96, -1.63, -1.49], ["O", -0.35, 0.71, 2.4], ["O", 0.57, 2.45, 0.86], ["O", 0.52, -2.42, 1.01], ["O", 0.41, 0.84, -2.53], ["O", -1.76, -2.18, -0.72], ["O", 2.38, 0.35, 1.66], ["O", 2.77, 0.44, -0.91], ["O", -2.77, 0.42, 1.7]]}, "notes": {"on all the methods": ["These values are for this defect alone, spread at random, with no clusters or precipitates. The higher concentrations may be far more than the crystal can dissolve.", "A charged defect comes with free carriers or with other defects that balance its charge, and their own scattering is left out, as is any heat that carriers conduct. For a shallow dopant, the free carriers can scatter more than the dopant does.", "The charge's pull on the ions is included only within the supercell. In 16 tests in r²SCAN, carrying it on to 11 Å by Coulomb's law typically raised the added resistivity by about 10% (from −4 to +21%), so it's probably a little low here, unless other charges screen that pull. The rates at the lowest frequencies typically rose by half, and at most nearly threefold, while some others fell. In 56 more tests it moved the lowest resonance by over 10% in about a tenth, and at most by a factor of two.", "Spin–orbit coupling is left out.", "In r²SCAN, the added resistivity at 1e20 per cm³ changes by 0.78% without the finest mesh of wavevectors, by relaxation times, and by under 0.1% if the second neighbours' own force constants come from the strain alone.", "One of the pure crystal's shear moduli can be found from its long waves in two ways, which elasticity requires to agree. As speeds of sound, they differ by 9% in r²SCAN, probably from errors in the supercell's most distant force constants. ", "The fit of r²SCAN's third-order constants leaves 9.4% of the cubic forces unexplained, against 3 to 6% in most of our crystals, so the pure crystal's scattering is less sure.", "The pure crystal's own force constants and scattering rates were calculated once beforehand, in 731 core-hours, which the runs below leave out.", "VASP prints its BRMIX warning once in a charged cell's first, rough run, since that starts from neutral atoms' density. That one is harmless."]}, "run_times": ["r²SCAN relaxation in VASP, 3 runs (71 atoms): 806 to 963 s each on 16 vCPUs (AMD EPYC).", "r²SCAN force constants in VASP, 4 runs (71 atoms): 494 to 2,531 s each on 16 vCPUs (AMD EPYC, Intel Xeon).", "the change in the force constants, and the supercell's stability, 4 runs: 2 s each on 4 vCPUs (AMD EPYC).", "r²SCAN relaxation in VASP, 2 runs (143 atoms): 515 to 1,717 s each on 32 vCPUs (AMD EPYC).", "r²SCAN force constants in VASP, 4 runs (143 atoms): 1,946 to 2,330 s each on 32 vCPUs (AMD EPYC, Intel Xeon).", "the T-matrix, and the Boltzmann equation in phono3py, 3 runs: 126 to 156 s each on 16 vCPUs (AMD EPYC, Intel Xeon).", "the scattering's phase shifts, for any resonances, 3 runs: 54 to 64 s each on 16 vCPUs (AMD EPYC).", "HSE06 relaxation in VASP (71 atoms): 1,001 s on 16 vCPUs (Intel Xeon).", "HSE06 force constants in VASP, 8 runs (71 atoms): 1,382 to 3,547 s each on 16 vCPUs (AMD EPYC, Intel Xeon).", "PBEsol relaxation in VASP (71 atoms): 272 s on 16 vCPUs (AMD EPYC).", "PBEsol force constants in VASP (71 atoms): 1,421 s on 16 vCPUs (Intel Xeon)."]}